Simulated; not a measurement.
{"formula": "LiTaO3", "space_group": "R3c", "property": "a dopant's or impurity's charge states, levels and formation energy", "of": {"defect": "interstitial C"}, "series": ["Guests between the atoms in LiTaO3 (R3c)", "C between the atoms in different crystals"], "results": {"r²SCAN": {"method": {"name": "r²SCAN supercell at one k-point, searched from several starting structures in PBEsol, with more supplied afterwards, corrected for its size, and set against HSE06's band edges, with the energies of the states that are stable or nearly so from a larger supercell of 190 atoms", "program": "VASP 6.6.1 for the supercells and the alignment of the band edges, and our DFT code for the host's permittivities, gap in HSE06 and competing phases, with our own scripts for the search, the relaxations and the size correction", "known_error": "As it's run here, against 10 measured levels of interstitials (all in Si or Ge), this method was 0.08 eV off on average, or 7% of the gap (18% at worst), where guessing mid-gap is 27% off. Any that it didn't find in the gap (2) count as at its edge. That passed our mark. The tests of the method as it's run here weren't blind: the calculation, and our rules for which values count, were refined after results on those cases had been seen, though nothing was fitted to them. Formation energies were checked only for 8 interstitial 3d metals in Si, and were 0.43 eV (16%) from measured ones on average, and mostly too low.", "formation_energies": "They are VASP's, all lowered by 0.23 eV, which is our DFT code's difference from it on single points at a charge of +4, each with its own elements. That is because VASP's PAW files here are lighter. At a charge of −4 the shifted energy still lies about 0.25 eV below our DFT code's."}, "values": {"host_band_gap_in_HSE06_eV": 5.44, "stable_charges": [4, 0, -1, -2, -4], "further_charges_may_be_stable": true, "transition_levels": [{"charges": "+4/0", "above_valence_band_eV": 3.85, "below_conduction_band_eV": 1.58}, {"charges": "0/-1", "above_valence_band_eV": 4.11, "below_conduction_band_eV": 1.33}, {"charges": "-1/-2", "above_valence_band_eV": 4.36, "below_conduction_band_eV": 1.08}, {"charges": "-2/-4", "above_valence_band_eV": 4.44, "below_conduction_band_eV": 1.0}], "formation_energy_with_fermi_level_at_valence_band_top_eV": {"+4": -10.05, "+3": -5.45, "+2": -2.29, "+1": 2.19, "0": 5.36, "-1": 9.47, "-2": 13.82, "-3": 19.19, "-4": 22.7}, "formation_energy_with_fermi_level_in_mid_gap_eV": 0.82, "growth_for_these_energies": {"favours_the_defect": "most", "chemical_potentials_from_elements_at_0_K_eV": {"C": 0.0}, "in_equilibrium_with": ["elemental C"]}, "unpaired_electrons": {"+4": 0, "0": 0, "-1": 1, "-2": 0, "-4": 0}}, "bader_charges": {"method": "Bader's partition of r²SCAN's density in our DFT code, on VASP's structures and spins, in units of e. They are usually much smaller than formal charges.", "by_the_cell's_charge": {"+4": {"guest": 2.34, "nearest_neighbours": [{"element": "O", "count": 3, "mean_charge": -1.29, "in_the_perfect_crystal": -1.32}]}, "0": {"guest": 0.17, "nearest_neighbours": [{"element": "O", "count": 1, "mean_charge": -1.2, "in_the_perfect_crystal": -1.32}]}, "−1": {"guest": -0.28, "nearest_neighbours": [{"element": "O", "count": 1, "mean_charge": -1.2, "in_the_perfect_crystal": -1.32}]}, "−2": {"guest": -0.66, "nearest_neighbours": [{"element": "O", "count": 1, "mean_charge": -1.21, "in_the_perfect_crystal": -1.32}]}, "−4": {"guest": -1.72, "nearest_neighbours": [{"element": "Li", "count": 2, "mean_charge": 0.89, "in_the_perfect_crystal": 0.91}, {"element": "Ta", "count": 2, "mean_charge": 2.7, "in_the_perfect_crystal": 3.05}]}}}, "second_code": {"method": "Our DFT code repeated the stable states in r²SCAN as single points on VASP's structures and spins, with its own PAW files and its own energies of the elements. It then searched each for a lower electronic state, with the spin free and the atoms held. The structures, the band edges, any change in a larger supercell and any hydrogen-like estimate are taken from the first calculation, so those aren't checked.", "levels_above_valence_band": {"(+4/0)": {"VASP_eV": 3.85, "dft_eV": 3.89, "difference_as_percent_of_the_gap": 0.7}, "(0/−1)": {"VASP_eV": 4.11, "dft_eV": 4.16, "difference_as_percent_of_the_gap": 1.0}, "(−1/−2)": {"VASP_eV": 4.36, "dft_eV": 4.38, "difference_as_percent_of_the_gap": 0.5}, "(−2/−4)": {"VASP_eV": 4.44, "dft_eV": 4.45, "difference_as_percent_of_the_gap": 0.2}}, "formation_energy_from_the_elements_in_mid_gap": {"dft_eV": 0.82, "difference_as_percent": -21.7}, "search_by_charge": {"+4": "It found no state more than 0.05 eV lower.", "0": "It found no state more than 0.05 eV lower.", "−1": "It found no state more than 0.05 eV lower.", "−2": "It found no state more than 0.05 eV lower.", "−4": "It found no state more than 0.05 eV lower."}}, "g0w0": {"method": "Our DFT code ran G₀W₀ from r²SCAN, without spin–orbit coupling, on the host's own cell, with a k-mesh of 3×3×3, and on the defect's closed shells, with the supercell's 80 sites and one k-point. A closed shell's quasiparticle gives the level with the atoms held, and our own code corrects that for the cell's size, taking its charge as a point. VASP's energy of the relaxation that follows is added where an electron leaves, and subtracted where one arrives. A level that takes several electrons at once is the mean of its steps. These levels weren't converged in the cell's size or checked against measurements, and a d or f level can depend strongly on the functional from which G₀W₀ starts.", "host's_gap_eV": 5.8, "levels": {"(0/−1)": {"r²SCAN's_level_as_percent_of_HSE06's_gap": 76, "G₀W₀'s_level_above_its_valence_band_eV": 4.4, "as_percent_of_its_gap": 76, "steps": [{"from_charge": 0, "to_charge": -1, "G₀W₀'s_level_with_the_atoms_held_eV": 5.27, "r²SCAN's_relaxation_energy_eV": 0.88, "change_in_a_larger_supercell_eV": 0.01}]}, "(−1/−2)": {"r²SCAN's_level_as_percent_of_HSE06's_gap": 80, "G₀W₀'s_level_above_its_valence_band_eV": 4.48, "as_percent_of_its_gap": 77, "steps": [{"from_charge": -2, "to_charge": -1, "G₀W₀'s_level_with_the_atoms_held_eV": 3.14, "r²SCAN's_relaxation_energy_eV": 1.31, "change_in_a_larger_supercell_eV": 0.02}]}}}}, "HSE06": {"method": {"name": "HSE06 supercell at one k-point, with the atoms relaxed from where r²SCAN left them after a search in PBEsol, and from the structures that were supplied afterwards, and corrected for its size, with r²SCAN's changes of energy in a larger supercell of 190 atoms", "program": "Our DFT code, after the semilocal runs in VASP 6.6.1, with our own scripts for the search, the relaxations and the size correction", "known_error": "As it's run here, against 9 measured levels of interstitials (all in Si or Ge), this method was 0.13 eV off on average, or 12% of the gap (28% at worst), where guessing mid-gap is 26% off. Any that it didn't find in the gap (2) count as at its edge. That missed our pass mark, since it lacked over a fifth of the levels. It gave no value for 1 more. The tests of the method as it's run here weren't blind: the calculation, and our rules for which values count, were refined after results on those cases had been seen, though nothing was fitted to them."}, "values": {"host_band_gap_eV": 5.43, "stable_charges": [4, 0, -1, -2, -4], "further_charges_may_be_stable": true, "transition_levels": [{"charges": "+4/0", "above_valence_band_eV": 4.0, "below_conduction_band_eV": 1.42}, {"charges": "0/-1", "above_valence_band_eV": 4.31, "below_conduction_band_eV": 1.12}, {"charges": "-1/-2", "above_valence_band_eV": 4.47, "below_conduction_band_eV": 0.96}, {"charges": "-2/-4", "above_valence_band_eV": 4.54, "below_conduction_band_eV": 0.89}], "capture_of_a_carrier": {"charge_before": -1, "captures": "hole", "zero_phonon_line_eV": 4.31, "relaxation_energy_eV": 1.17, "mean_phonon_energy_meV": 96, "huang_rhys_factor": 12.2, "classical_barrier_to_nonradiative_capture_eV": 2.12, "emission_peak_if_radiative_eV": 3.14, "emission_width_at_300_K_eV": 0.81}}}, "DD-RSH-CAM": {"method": {"name": "DD-RSH-CAM supercell at one k-point, with the atoms relaxed from where r²SCAN left them after a search in PBEsol, and from the structures that were supplied afterwards, and corrected for its size, with r²SCAN's changes of energy in a larger supercell of 190 atoms", "program": "Our DFT code, after the semilocal runs in VASP 6.6.1, with our own scripts for the search, the relaxations and the size correction", "known_error": "As it's run here, against 9 measured levels of interstitials (all in Si or Ge), this method was 0.23 eV off on average, or 20% of the gap (54% at worst), and mostly too high, where guessing mid-gap is 26% off. Any that it didn't find in the gap (2) count as at its edge. That missed our pass mark, since it lacked over a fifth of the levels. It gave no value for 1 more. The tests of the method as it's run here weren't blind: the calculation, and our rules for which values count, were refined after results on those cases had been seen, though nothing was fitted to them."}, "values": {"host_band_gap_eV": 6.54, "stable_charges": [4, 0, -1, -2, -4], "further_charges_may_be_stable": true, "transition_levels": [{"charges": "+4/0", "above_valence_band_eV": 4.83, "below_conduction_band_eV": 1.71}, {"charges": "0/-1", "above_valence_band_eV": 5.13, "below_conduction_band_eV": 1.41}, {"charges": "-1/-2", "above_valence_band_eV": 5.21, "below_conduction_band_eV": 1.33}, {"charges": "-2/-4", "above_valence_band_eV": 5.36, "below_conduction_band_eV": 1.18}], "capture_of_a_carrier": {"charge_before": -1, "captures": "hole", "zero_phonon_line_eV": 5.13, "relaxation_energy_eV": 1.26, "mean_phonon_energy_meV": 98, "huang_rhys_factor": 12.8, "classical_barrier_to_nonradiative_capture_eV": 2.97, "emission_peak_if_radiative_eV": 3.87, "emission_width_at_300_K_eV": 0.85}}}}, "formation_energy_from_the_elements_in_mid_gap": {"about": "The guest comes from its element at 0 K, and any atom that it replaces returns to its own, so no compound limits their chemical potentials. The Fermi level is in the middle of HSE06's gap, and each method has its own lowest charge there. The elements have r²SCAN's structures and magnetic orders in each method, but for weak moments and moves worth under 0.05 eV, and any change that r²SCAN found in a larger supercell is added in each, unless the notes on HSE06 say otherwise. Unless it's noted otherwise, the r²SCAN and rev-vdW-DF2 values are VASP's, shifted by our DFT code's difference from it on single points in r²SCAN. The HSE06 value comes from the same code and supercells as its levels, with no dispersion forces. The rev-vdW-DF2 value comes from single points in VASP on r²SCAN's structures and spins, at each charge within 0.5 eV of the lowest in r²SCAN. HSE06's and rev-vdW-DF2's formation energies haven't been checked against measurements. The shift of VASP's values is 0.23 eV downwards.", "r²SCAN": {"program": "VASP, shifted towards our DFT code", "charge": 4, "energy_eV": 0.82}, "HSE06": {"program": "our DFT code", "charge": 4, "energy_eV": 0.33, "by_charge_with_fermi_level_at_valence_band_top_eV": {"+4": -10.52, "0": 5.49, "−1": 9.8, "−2": 14.27, "−4": 23.35}}, "rev-vdW-DF2": {"program": "VASP, shifted towards our DFT code", "charge": 4, "energy_eV": 0.78}, "agreement": {"on_the_sign": "they agree", "spread_eV": 0.49, "spread_as_percent_of_the_mean_size": 76}}, "explaining_quantities": {"about": "These are for the first supercell, and the charges that came out stable, except those whose energy is only an estimate. Each functional relaxes from the last one's structure, and stops once it's predicted to gain under 8 meV more (16 in r²SCAN, after its first step), so distances may be a few hundredths of an Å off its own minimum, or still the last one's. One k-point can split bonds that should be equal, by as much as 6% for a soft centre in a narrow gap, and so a splitting of that size doesn't show a real distortion. A guest's move off its site may be false too. Orbitals are Kohn–Sham ones at the supercell's one k-point, which misses the band edges, and count from that functional's own valence-band top with no correction for the cell's charge, so they aren't transition levels. The nearest atoms needn't all be bonded.", "host_band_edges_on_r²SCAN's_structure_with_the_mean_potentials_aligned": {"r²SCAN": {"valence_band_top_eV": 0.0, "conduction_band_bottom_eV": 4.33}, "HSE06": {"valence_band_top_eV": -0.72, "conduction_band_bottom_eV": 4.71}}, "host_static_permittivity_in_r²SCAN_principal_values": [34.2, 39.5, 39.5], "r²SCAN": {"moments_and_shares": "within VASP's atomic spheres", "by_charge": {"+4": {"nearest_atoms_Å": {"O": [1.3, 1.29, 1.3], "Li": [2.64]}, "largest_move_of_a_host_atom_Å": 1.8, "the_cell's_moment_μB": 0, "highest_filled_orbital": {"eV": -0.06, "percent_on_the_guest": 0}, "lowest_empty_orbital": {"eV": 4.14, "percent_on_the_guest": 4}}, "0": {"nearest_atoms_Å": {"O": [1.27, 2.54], "Ta": [2.09, 2.15]}, "largest_move_of_a_host_atom_Å": 0.9, "the_cell's_moment_μB": 0, "highest_filled_orbital": {"eV": 1.81, "percent_on_the_guest": 25}, "lowest_empty_orbital": {"eV": 3.68, "percent_on_the_guest": 27}}, "-1": {"nearest_atoms_Å": {"O": [1.34], "Ta": [2.03, 2.06], "Li": [2.46]}, "largest_move_of_a_host_atom_Å": 1.05, "the_cell's_moment_μB": 1, "moment_on_the_guest_μB": 0.25, "highest_filled_orbital": {"eV": 2.89, "percent_on_the_guest": 29}, "lowest_empty_orbital": {"eV": 4.02, "percent_on_the_guest": 14}}, "-2": {"nearest_atoms_Å": {"O": [1.39], "Ta": [1.92, 2.09], "Li": [2.16]}, "largest_move_of_a_host_atom_Å": 1.43, "the_cell's_moment_μB": 0, "highest_filled_orbital": {"eV": 2.69, "percent_on_the_guest": 25}, "lowest_empty_orbital": {"eV": 4.31, "percent_on_the_guest": 0}}, "-4": {"no_atom_moved_in_this_functional": true, "nearest_atoms_Å": {"Ta": [1.91, 1.93], "Li": [2.1, 2.15]}, "largest_move_of_a_host_atom_Å": 3.2, "the_cell's_moment_μB": 0, "highest_filled_orbital": {"eV": 2.02, "percent_on_the_guest": 34}, "lowest_empty_orbital": {"eV": 4.29, "percent_on_the_guest": 0}}}}, "HSE06": {"moments_and_shares": "Hirshfeld's and Voronoi's, in our DFT code", "by_charge": {"+4": {"nearest_atoms_Å": {"O": [1.28, 1.28, 1.28], "Li": [2.64]}, "largest_move_of_a_host_atom_Å": 1.82, "the_cell's_moment_μB": 0, "highest_filled_orbital": {"eV": -0.07, "percent_on_the_guest": 0}, "lowest_empty_orbital": {"eV": 5.3, "percent_on_the_guest": 4}}, "0": {"nearest_atoms_Å": {"O": [1.25, 2.55], "Ta": [2.1, 2.17]}, "largest_move_of_a_host_atom_Å": 0.9, "the_cell's_moment_μB": 0, "highest_filled_orbital": {"eV": 2.15, "percent_on_the_guest": 36}, "lowest_empty_orbital": {"eV": 5.09, "percent_on_the_guest": 32}}, "-1": {"nearest_atoms_Å": {"O": [1.32], "Ta": [2.04, 2.06], "Li": [2.47]}, "largest_move_of_a_host_atom_Å": 1.04, "the_cell's_moment_μB": 1, "moment_on_the_guest_μB": 0.38, "highest_filled_orbital": {"eV": 3.39, "percent_on_the_guest": 41}, "lowest_empty_orbital": {"eV": 5.26, "percent_on_the_guest": 23}}, "-2": {"nearest_atoms_Å": {"O": [1.37], "Ta": [1.91, 2.1], "Li": [2.15]}, "largest_move_of_a_host_atom_Å": 1.41, "the_cell's_moment_μB": 0, "highest_filled_orbital": {"eV": 3.12, "percent_on_the_guest": 36}, "lowest_empty_orbital": {"eV": 5.47, "percent_on_the_guest": 0}}, "-4": {"nearest_atoms_Å": {"Ta": [1.91, 1.93], "Li": [2.1, 2.16]}, "largest_move_of_a_host_atom_Å": 3.19, "the_cell's_moment_μB": 0, "highest_filled_orbital": {"eV": 2.33, "percent_on_the_guest": 48}, "lowest_empty_orbital": {"eV": 5.45, "percent_on_the_guest": 0}}}}, "DD-RSH-CAM": {"moments_and_shares": "Hirshfeld's and Voronoi's, in our DFT code", "by_charge": {"+4": {"nearest_atoms_Å": {"O": [1.27, 1.27, 1.27], "Li": [2.63]}, "largest_move_of_a_host_atom_Å": 1.83, "the_cell's_moment_μB": 0, "highest_filled_orbital": {"eV": -0.06, "percent_on_the_guest": 0}, "lowest_empty_orbital": {"eV": 6.45, "percent_on_the_guest": 3}}, "0": {"nearest_atoms_Å": {"O": [1.23, 2.56], "Ta": [2.09, 2.17]}, "largest_move_of_a_host_atom_Å": 0.91, "the_cell's_moment_μB": 0, "highest_filled_orbital": {"eV": 2.36, "percent_on_the_guest": 38}, "lowest_empty_orbital": {"eV": 6.23, "percent_on_the_guest": 30}}, "-1": {"nearest_atoms_Å": {"O": [1.31], "Ta": [2.04, 2.06], "Li": [2.48]}, "largest_move_of_a_host_atom_Å": 1.04, "the_cell's_moment_μB": 1, "moment_on_the_guest_μB": 0.39, "highest_filled_orbital": {"eV": 3.72, "percent_on_the_guest": 43}, "lowest_empty_orbital": {"eV": 6.45, "percent_on_the_guest": 21}}, "-2": {"nearest_atoms_Å": {"O": [1.33], "Ta": [1.89, 2.14], "Li": [2.31]}, "largest_move_of_a_host_atom_Å": 1.42, "the_cell's_moment_μB": 0, "highest_filled_orbital": {"eV": 3.37, "percent_on_the_guest": 39}, "lowest_empty_orbital": {"eV": 6.64, "percent_on_the_guest": 0}}, "-4": {"nearest_atoms_Å": {"Ta": [1.91, 1.93], "Li": [2.12, 2.17]}, "largest_move_of_a_host_atom_Å": 3.19, "the_cell's_moment_μB": 0, "highest_filled_orbital": {"eV": 2.66, "percent_on_the_guest": 50}, "lowest_empty_orbital": {"eV": 6.57, "percent_on_the_guest": 0}}}}}, "structure": {"host": {"relaxed_in": "r²SCAN", "relaxed_by": "our DFT code", "cell": {"a": 5.137, "c": 13.801}, "sites": [["Li", "6a", 0, 0, 0], ["Ta", "6a", 0, 0, 0.2171], ["O", "18b", 0.0471, 0.3436, 0.286]], "starting_structure": "a measured one from the Crystallography Open Database"}, "defect_in_r²SCAN": {"supercell_vectors_Å": [[5.137, -8.898, 0.0], [-5.137, -8.898, 0.0], [-5.137, -2.966, -9.201]], "the_16_nearest_atoms_from_the_guest_by_charge_Å": {"+4": [["O", 0.75, 1.06, 0.0], ["O", -1.29, 0.12, 0.01], ["O", 0.55, -1.18, 0.0], ["Li", 0.0, -0.01, -2.64], ["Li", 2.43, -1.35, 0.84], ["Li", -2.39, -1.44, 0.83], ["Li", -0.04, 2.79, 0.83], ["O", -1.0, 1.66, -2.21], ["O", -0.95, -1.71, -2.2], ["O", 1.95, 0.03, -2.21], ["O", 1.7, -0.19, 2.51], ["O", -1.02, -1.37, 2.52], ["O", -0.68, 1.57, 2.52], ["Ta", 2.66, 1.43, -0.92], ["Ta", -2.57, 1.59, -0.91], ["Ta", -0.09, -3.02, -0.92]], "0": [["O", 0.74, -0.85, -0.57], ["Ta", 1.3, 1.03, -1.28], ["Ta", -1.57, -0.52, 1.38], ["O", -2.41, 0.79, -0.07], ["Li", -1.5, -0.5, -2.01], ["O", -0.79, 1.01, 2.22], ["Li", 1.31, -2.22, 0.62], ["Li", -1.27, 2.37, 0.35], ["O", -1.99, -1.87, -0.12], ["O", -0.42, 1.13, -2.46], ["O", 0.61, 2.67, -0.25], ["O", -0.48, -1.82, 2.21], ["O", 2.82, 0.82, -0.17], ["O", 2.02, -0.7, 2.11], ["Li", 1.14, 0.99, 2.79], ["O", -0.49, -2.14, -2.49]], "-1": [["O", 0.73, -0.85, -0.73], ["Ta", 1.19, 1.04, -1.28], ["Ta", -1.57, -0.39, 1.28], ["Li", -1.54, -0.4, -1.87], ["Li", 1.23, -2.1, 0.55], ["O", -0.91, 1.16, 2.18], ["O", -2.51, 0.92, -0.11], ["O", -2.1, -1.79, -0.18], ["O", 0.51, 2.72, -0.26], ["O", -0.49, 1.22, -2.52], ["O", -0.57, -1.74, 2.2], ["Li", -1.38, 2.48, 0.36], ["O", 1.96, -0.62, 2.06], ["O", 2.79, 0.89, -0.22], ["Li", 1.03, 1.06, 2.66], ["O", -0.62, -2.07, -2.58]], "-2": [["O", 0.9, -0.62, -0.85], ["Ta", -1.45, -0.01, 1.26], ["Ta", 1.15, 1.37, -1.08], ["Li", 1.14, -1.66, 0.77], ["Li", -1.62, 0.0, -1.62], ["O", -2.28, -1.52, 0.02], ["O", -0.57, -1.38, 2.42], ["O", -2.52, 1.31, 0.04], ["O", -0.5, 1.56, -2.33], ["O", -0.92, 1.56, 2.3], ["O", 0.47, 2.96, 0.0], ["O", 2.76, 1.23, 0.0], ["O", 1.97, -0.26, 2.29], ["O", -0.74, -1.73, -2.39], ["Li", 1.0, 1.42, 2.63], ["O", 0.09, -3.21, 0.01]], "-4": [["Ta", 1.06, 1.3, -0.91], ["Ta", -1.37, -0.15, 1.35], ["Li", 1.13, -1.58, 0.81], ["Li", -1.31, 0.01, -1.71], ["O", -2.25, -1.67, 0.17], ["O", -0.52, -1.81, -2.2], ["O", -0.45, -1.5, 2.45], ["O", -0.18, 1.44, -2.52], ["O", 1.88, -0.14, -2.23], ["O", -0.82, 1.39, 2.47], ["O", 0.51, 2.95, 0.04], ["O", 2.76, 1.17, 0.09], ["O", -2.81, 1.01, 0.63], ["Li", -1.4, 2.7, 0.56], ["O", -1.96, 2.12, -1.16], ["O", 2.05, -0.33, 2.38]]}}}, "notes": {"on all the methods": ["Charges from +4 to −4 were calculated, in a supercell of 80 atoms whose images lie 10.3 Å apart. There, at one mean-value k-point, away from Γ, VASP relaxed 126 defect structures with PBEsol, and then, with r²SCAN, the best at each charge that the defect held. A relaxation stops, often at its first step in the second functional, once it is predicted to gain under 4 meV more in the first or 8 meV in the second (16 after its first step), and that gain is counted. One that runs out of steps may have up to 50 meV left. The size correction (after Kumagai and Oba) uses a static permittivity of 34 to 39 by axis. Of the structures in PBEsol, 72 began from random places, at charges of +4, +3, +2, 0, −1 and −2, and three of these came to no usable end. Where PBEsol left other forms near the best there, the lowest few were relaxed in r²SCAN too. Last, nine in PBEsol began from the best structure of a nearby charge, which led to a lower state at a charge of +4 and −2. That stage, with its finds carried to nearby charges, lowered the first supercell's own state by 0.56 eV at +4, 0.07 eV at +3 and 0.14 eV at −2. After all that, three more structures were supplied, since other runs of ours suggested a lower state or a further stable charge. At −2 there was one from an earlier pass of this study, which the present one had replaced or dropped. At −3 and −4 there were two that we had reached by relaxations, at this charge or others, from a structure that our searches by DFT had found for another guest in this crystal. Each was relaxed in r²SCAN in the first supercell and, if it was sound there, in the larger one, which decides. At −3 and −4 it gave the only state that the defect holds by itself in r²SCAN. At −2 it gave no clearly lower state that is counted in r²SCAN. This study's search in PBEsol hadn't reached −3 and −4. Each form that we had reached so was also tried in PBEsol at any nearby charge where it seemed promising, and only the best were supplied.", "But for what was supplied, only its likeliest places and some random ones were calculated, so a lower one may have been missed.", "A guest that takes a host atom's site, and leaves that atom between the others, can count as this defect too, but the search often misses such forms. The values aren't compared with those of the two as separate defects, which may cost less.", "At a charge of −4 it has in effect taken one O's site in the first supercell, so the atom without a site is the host's.", "Only the nearest neighbours are listed, so longer bonds may be left out.", "Every value leaves out spin–orbit coupling, which in r²SCAN narrows the host's gap by 0.12 eV (3%).", "The host was relaxed with its symmetry kept. On a coarser k-mesh that both codes took, VASP's gap with the supercell's PAW files differs from our DFT code's in HSE06 by −0.098 eV (−1.8%), and in DD-RSH-CAM by −0.198 eV (−3.0%). The conduction-band bottom is set by our DFT code's gap, so depths below it from VASP's cells would change by as much against VASP's own.", "DD-RSH-CAM's share of exact exchange comes from the electronic permittivity in r²SCAN, and wasn't made self-consistent. Fitted to the screening in the random-phase approximation on r²SCAN's bands, its inverse range is 1.42 Å⁻¹.", "The search can still miss a lower structure. In 91 settled defects of a random sample, twelve further random starting structures at each charge that they held lowered the least energy at some Fermi level by over 0.1 eV in 11, in r²SCAN's first supercell. The median of those falls was 0.4 eV (17% of the gap), and the largest 1.9 eV. Counting unstable charges too, 27 of 424 states fell by over 0.1 eV. This record's values include no such further random structures.", "At a charge of +3 and −2, the search's last stage replaced its earlier state, for a gain of under 0.5 eV. That earlier state could still be the lower in a larger supercell or a hybrid.", "To scale any error here, 0.1 eV is 1.8% of this crystal's gap in HSE06. The tests and other runs of ours that the methods' notes cite mostly used earlier builds of the programs."], "on r²SCAN": ["Aligned by the mean electrostatic potential, HSE06's valence-band top lies 0.72 eV below r²SCAN's, and its conduction-band bottom 0.38 eV above r²SCAN's, whose gap is 4.33 eV with the supercell's settings. Unless it is said below, a deep level stays put while those edges move, so its depth changes by that edge's shift.", "With r²SCAN, VASP also relaxed the states that are stable or nearly so in a larger supercell, of 190 atoms whose images lie 13.7 Å apart, and corrected them likewise. That changed their energies by −0.16 eV at +4, +0.06 eV at +3, −0.08 eV at +2, −0.08 eV at +1, −0.04 eV at 0, −0.03 eV at −1, −0.01 eV at −2, +0.05 eV at −3 and +0.05 eV at −4. The results include those changes, while the structures and the relaxation that follows a capture are the first cell's. Any other charge takes the change of the nearest one that was repeated. Counting from the valence-band top, the first cell alone gave (+4/0) at 3.82 eV; (0/−1) at 4.10 eV; (−1/−2) at 4.34 eV; (−2/−4) at 4.41 eV. A still larger cell might move the formation energy by up to as much again, either way.", "The level (+4/0) takes more than one electron at once (negative U), and there the charge +3 lies 0.75 eV higher, +2 lies 0.05 eV higher and +1 lies 0.69 eV higher. The level (−2/−4) takes more than one electron at once (negative U), and there the charge −3 lies 0.92 eV higher.", "At a charge of +4, it has 3 O at 1.30 Å, and one Ta atom has moved 1.8 Å away from it. At a charge of 0, it has 1 O at 1.27 Å, and one O atom has moved 0.9 Å away from it. At a charge of −1, with one unpaired electron and 61% of the atoms' spin on one C and one O, it has 1 O at 1.34 Å, and one O atom has moved 1.0 Å away from it. At a charge of −2, it has 1 O at 1.39 Å, and one O atom has moved 1.4 Å away from it. At a charge of −4, it has 2 Ta at 1.92 Å and 2 Li at 2.10 to 2.15 Å, and one O atom has moved 3.2 Å away from it.", "At a charge of +2 it or the atoms near it can rearrange, but the best such structure that was found misses being stable by 0.05 eV where it comes nearest: it has 3 O at 1.43 Å, and one Ta atom has moved 1.4 Å away from it.", "Of that relaxation, 0.38 eV is the correction for the cell's size, mostly for the ions' polarisation beyond it. The motion and its forces are only those within the cell. By the forces that set off that motion, the phonons' mean energy is 89 meV, and so the Huang–Rhys factor is 13. That makes the band 0.75 eV wide at half its height in the cold, and 0.78 eV at 300 K. The two states' parabolas cross 1.9 eV up, which is the classical barrier to capture without light. Any error in HSE06's gap passes into these energies. Stiff modes rule the phonons' mean energy, so the Huang–Rhys factor is a lower bound. The hole is taken from its band's edge, though by this method it first traps itself in this crystal, by 0.79 eV, which would lower the zero-phonon line by as much. In our tests of an earlier version of this method in GaN, emission peaks were 0.15 to 0.9 eV too low, or 4 to 26% of its gap.", "The study stops at a charge of −4, though the defect may have room for more electrons. So a level may be missing, and the formation energy too high where the Fermi level is high.", "With the Fermi level less than 2.51 eV above the valence-band top its energy is below zero, so it would form until it had pushed the Fermi level back.", "In such a compound of Ta, HSE06's gap may be too wide as well as too narrow, and the levels' depths err with it. The edges' error also passes into the formation energies of charged states, and of those with a shallow or localised carrier.", "The chemical potentials rest on energies at 0 K in r²SCAN, by our DFT code, of the elements, the host and any competing phases, each relaxed within its symmetry and searched for lower magnetic states in small cells. Those phases were picked from lists of known and predicted crystals by earlier calculations and learned potentials' estimates, so one may have been missed. Unmeasured cells that seem to be only the host with a little of the guest weren't counted."], "on HSE06": ["Our DFT code then relaxed the perfect cell and ten of the defect's structures in HSE06, on the same lattice. The perfect cell's atoms moved by up to 0.02 Å, which gained 0.08 eV, and the defect's structures were given the same moves beforehand. The valence-band top and the gap of 5.43 eV are HSE06's by our DFT code for the crystal's own cell, whose atoms were relaxed likewise, but on a k-mesh and with its symmetry kept. That narrowed the gap by 0.01 eV.", "At each structure's end our DFT code searched for a lower electronic state, with the net spin free. The atoms were held in that search, so it can miss a state that is lower only once they have moved. For the states that count it found none more than 0.03 eV lower.", "Last, this hybrid relaxed the defect straight from each supplied structure. At −3 and −4 that gave the state that counts, whose gain on relaxing is from there. At −2 that gave no clearly lower state that is counted.", "With r²SCAN, VASP also relaxed the states that are stable or nearly so in a larger supercell, of 190 atoms whose images lie 13.7 Å apart, and corrected them likewise. That changed their energies by −0.16 eV at +4, +0.06 eV at +3, −0.08 eV at +2, −0.08 eV at +1, −0.04 eV at 0, −0.03 eV at −1, −0.01 eV at −2, +0.05 eV at −3 and +0.05 eV at −4. HSE06 wasn't run in that cell, and its energies at those charges are given the same changes. Any other charge takes the change of the nearest one that was repeated.", "As the Fermi level rises through the gap, the defect's charge goes from +4 to 0, then −1, then −2, then −4. (+4/0) lies 4.00 eV above the valence-band top and 1.42 eV below the conduction-band bottom. It takes more than one electron at once (negative U), and there the charge +3 lies 0.83 eV higher, +2 lies 0.19 eV higher and +1 lies 0.83 eV higher. (0/−1) lies 4.31 eV above the valence-band top and 1.12 eV below the conduction-band bottom. (−1/−2) lies 4.47 eV above the valence-band top and 0.96 eV below the conduction-band bottom. (−2/−4) lies 4.54 eV above the valence-band top and 0.89 eV below the conduction-band bottom. It takes more than one electron at once (negative U), and there the charge −3 lies 1.07 eV higher.", "At a charge of +4, it has 3 O at 1.28 Å, and one Ta atom has moved 1.8 Å away from it. At a charge of 0, it has 1 O at 1.25 Å, and one O atom has moved 0.9 Å away from it. At a charge of −1, with one unpaired electron and 58% of the atoms' spin on one C and one O, it has 1 O at 1.32 Å, and one O atom has moved 1.0 Å away from it. At a charge of −2, it has 1 O at 1.37 Å, and one O atom has moved 1.4 Å away from it. At a charge of −4, it has 2 Ta at 1.92 Å and 2 Li at 2.10 to 2.16 Å, and one O atom has moved 3.2 Å away from it.", "At a charge of +2 it can rearrange, but the best such structure that was found misses being stable by 0.19 eV where it comes nearest: it has 3 O at 1.42 Å, and one Ta atom has moved 1.4 Å away from it.", "The defect's own relaxation in HSE06 gained 0.03 eV at +4, 0.03 eV at +3, 0.02 eV at +2, 0.01 eV at +1, 0.01 eV at 0, 0.01 eV at −1, 0.02 eV at −2, 0.02 eV at −3 and 0.02 eV at −4.", "At a charge of −1 the defect can capture a hole from the valence-band top, which frees 4.31 eV. The atoms then move, by 2.6 amu^½ Å in mass-weighted distance, and give 1.17 eV to phonons, so the emission peaks at 3.14 eV. Of that relaxation, 0.39 eV is the correction for the cell's size, mostly for the ions' polarisation beyond it. The motion and its forces are only those within the cell. By the forces that set off that motion, the phonons' mean energy is 96 meV, and so the Huang–Rhys factor is 12. That makes the band 0.79 eV wide at half its height in the cold, and 0.81 eV at 300 K. The two states' parabolas cross 2.1 eV up, which is the classical barrier to capture without light. Any error in HSE06's gap passes into these energies. Stiff modes rule the phonons' mean energy, so the Huang–Rhys factor is a lower bound. This hybrid's light, as it's calculated here, wasn't checked against measurement.", "The study stops at a charge of −4, though the defect may have room for more electrons. So a level may be missing where the Fermi level is high.", "The charge −1 is stable by only 0.08 eV, which is within this method's error, so it may not be stable at all. In such a compound of Ta, HSE06's gap may be too wide as well as too narrow, and the levels' depths err with it."], "on DD-RSH-CAM": ["Our DFT code then relaxed the perfect cell and ten of the defect's structures in DD-RSH-CAM, on the same lattice. The perfect cell's atoms moved by up to 0.04 Å, which gained 0.30 eV, and the defect's structures were given the same moves beforehand. The valence-band top and the gap of 6.54 eV are DD-RSH-CAM's by our DFT code for the crystal's own cell, whose atoms were relaxed likewise, but on a k-mesh and with its symmetry kept. That narrowed the gap by 0.01 eV. DD-RSH-CAM's share of exact exchange falls from 100% at short range to 22% at long range, which is the inverse of the crystal's electronic permittivity, and is half way between at 0.3 Å. Where a band edge is made of d levels whose shell isn't full, DD-RSH-CAM's gap can be far too wide: by 1 to 3 eV in the monoxides from MnO to NiO (Liu et al., 2020, J. Phys.: Condens. Matter 32, 015502). In our tests it is 0.7 eV too wide in TiO₂, whose shell is empty, and in LiCoO₂, whose cobalt has no moment, it is 6.5 eV where HSE06 gives 4.2.", "At each structure's end our DFT code searched for a lower electronic state, with the net spin free. The atoms were held in that search, so it can miss a state that is lower only once they have moved. For the states that count it found none more than 0.03 eV lower.", "Last, this hybrid relaxed the defect straight from each supplied structure. At −2, −3 and −4 that gave the state that counts, whose gain on relaxing is from there.", "With r²SCAN, VASP also relaxed the states that are stable or nearly so in a larger supercell, of 190 atoms whose images lie 13.7 Å apart, and corrected them likewise. That changed their energies by −0.16 eV at +4, +0.06 eV at +3, −0.08 eV at +2, −0.08 eV at +1, −0.04 eV at 0, −0.03 eV at −1, −0.01 eV at −2, +0.05 eV at −3 and +0.05 eV at −4. DD-RSH-CAM wasn't run in that cell, and its energies at those charges are given the same changes. Any other charge takes the change of the nearest one that was repeated. But the hybrid's state takes −0.08 eV at −2 instead, which is r²SCAN's change for another of its structures or spins.", "As the Fermi level rises through the gap, the defect's charge goes from +4 to 0, then −1, then −2, then −4. (+4/0) lies 4.83 eV above the valence-band top and 1.71 eV below the conduction-band bottom. It takes more than one electron at once (negative U), and there the charge +3 lies 0.72 eV higher, +2 lies 0.35 eV higher and +1 lies 0.86 eV higher. (0/−1) lies 5.13 eV above the valence-band top and 1.41 eV below the conduction-band bottom. (−1/−2) lies 5.21 eV above the valence-band top and 1.33 eV below the conduction-band bottom. (−2/−4) lies 5.36 eV above the valence-band top and 1.18 eV below the conduction-band bottom. It takes more than one electron at once (negative U), and there the charge −3 lies 1.16 eV higher.", "That puts (+4/0) 1.58 eV, (0/−1) 1.33 eV, (−1/−2) 1.08 eV and (−2/−4) 1.00 eV below HSE06's conduction-band bottom.", "At a charge of +4, it has 3 O at 1.27 Å, and one Ta atom has moved 1.8 Å away from it. At a charge of 0, it has 1 O at 1.23 Å, and one O atom has moved 0.9 Å away from it. At a charge of −1, with one unpaired electron and 60% of the atoms' spin on one C and one O, it has 1 O at 1.31 Å, and one O atom has moved 1.0 Å away from it. At a charge of −2, it has 1 O at 1.33 Å, and one O atom has moved 1.4 Å away from it. At a charge of −4, it has 2 Ta at 1.92 Å and 2 Li at 2.12 to 2.17 Å, and one O atom has moved 3.2 Å away from it.", "At a charge of +2 it can rearrange, but the best such structure that was found misses being stable by 0.35 eV where it comes nearest: it has 3 O at 1.40 Å, and one Ta atom has moved 1.3 Å away from it.", "The defect's own relaxation in DD-RSH-CAM gained 0.11 eV at +4, 0.09 eV at +3, 0.07 eV at +2, 0.03 eV at +1, 0.03 eV at 0, 0.03 eV at −1, 0.01 eV at −2, 0.06 eV at −3 and 0.06 eV at −4.", "At a charge of −1 the defect can capture a hole from the valence-band top, which frees 5.13 eV. The atoms then move, by 2.4 amu^½ Å in mass-weighted distance, and give 1.26 eV to phonons, so the emission peaks at 3.87 eV. Of that relaxation, 0.40 eV is the correction for the cell's size, mostly for the ions' polarisation beyond it. The motion and its forces are only those within the cell. By the forces that set off that motion, the phonons' mean energy is 98 meV, and so the Huang–Rhys factor is 13. That makes the band 0.83 eV wide at half its height in the cold, and 0.85 eV at 300 K. The two states' parabolas cross 3.0 eV up, which is the classical barrier to capture without light. Any error in DD-RSH-CAM's gap passes into these energies. Stiff modes rule the phonons' mean energy, so the Huang–Rhys factor is a lower bound. This hybrid's light, as it's calculated here, wasn't checked against measurement.", "The study stops at a charge of −4, though the defect may have room for more electrons. So a level may be missing where the Fermi level is high.", "The charge −1 is stable by only 0.04 eV, which is within this method's error, so it may not be stable at all."]}, "run_times": ["HSE06 single point, with a search for lower states, in our DFT code, 2 runs (80 to 81 atoms): 198 to 491 s each on 8 vCPUs (AMD EPYC).", "HSE06 relaxation, with a search for lower states, in our DFT code, 9 runs (80 to 81 atoms): 527 to 2,206 s each on 8 vCPUs (AMD EPYC, Intel Xeon).", "HSE06 band edges of the host in our DFT code (10 atoms): 16 s on 16 vCPUs (AMD EPYC).", "HSE06 relaxation of the host's own cell in our DFT code (10 atoms): 72 s on 8 vCPUs (Intel Xeon).", "HSE06 band edges of the host in our DFT code (10 atoms): 183 s on 8 vCPUs (Intel Xeon).", "DD-RSH-CAM single point, with a search for lower states, in our DFT code, 2 runs (80 to 81 atoms): 405 to 1,283 s each on 8 vCPUs (Intel Xeon).", "DD-RSH-CAM relaxation, with a search for lower states, in our DFT code, 9 runs (80 to 81 atoms): 509 to 3,804 s each on 8 vCPUs (AMD EPYC, Intel Xeon).", "DD-RSH-CAM band edges of the host in our DFT code (10 atoms): 32 s on 16 vCPUs (AMD EPYC).", "DD-RSH-CAM relaxation of the host's own cell in our DFT code (10 atoms): 115 s on 8 vCPUs (AMD EPYC).", "DD-RSH-CAM band edges of the host in our DFT code (10 atoms): 120 s on 8 vCPUs (AMD EPYC).", "HSE06 relaxation, with a search for lower states, in our DFT code, 2 runs (81 atoms): 21 to 42 s each on one H100.", "DD-RSH-CAM relaxation, with a search for lower states, in our DFT code, 2 runs (81 atoms): 33 to 41 s each on one H100.", "HSE06 single point of a reference in our DFT code (4 atoms): 24 s on 8 vCPUs (AMD EPYC).", "r²SCAN single point, with a search for lower states, in our DFT code, 6 runs (80 to 81 atoms): 57 to 103 s each on 8 vCPUs (AMD EPYC, AMD EPYC 9755, Intel Xeon).", "r²SCAN single point of a reference in our DFT code (4 atoms): 4 s on 8 vCPUs (AMD EPYC).", "G₀W₀ of the host in our DFT code (10 atoms): 7 s on 16 vCPUs (AMD EPYC).", "G₀W₀ of a doped supercell in our DFT code, 2 runs (81 atoms): 65 to 95 s each on 16 vCPUs (AMD EPYC, Intel Xeon)."]}